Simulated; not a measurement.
{"formula": "C22H30N12NiO8", "space_group": "P-1", "property": "magnetic ground state among collinear orders", "method": {"name": "r²SCAN+rVV10", "program": "dft", "known_error": "On insulators without a U in our tests, it told rightly whether a magnet has a net moment or is an antiferromagnet in 124 of 135, missed measured ordered moments by 0.4 μB on average, and gave an order to 9 of 22 that really have none. Its competing phases and elements may have used any of our builds. Put on one zero, their energies agreed within 0.13 meV per atom in nine of ten, but about one magnetic run in fifty ended in another state."}, "notes": ["The moments are spins alone, and a site's is that within a sphere whose radius is about 0.4 of its atom's shortest bond.", "A label such as N2 counts that element's sites, in the structure's order.", "Without a U, the gap in r²SCAN+rVV10 of a compound with moments on an open d shell can be several times too narrow."], "caution": "Some of these results are doubtful; see the notes after them.", "structure": {"cell": {"a": 8.365, "b": 8.449, "c": 11.211, "alpha": 83.13, "beta": 69.85, "gamma": 60.99}, "sites": [["Ni", "1a", 0, 0, 0], ["C", "2i", 0.1635, 0.6013, 0.9684], ["C", "2i", 0.1766, 0.7476, 0.4698], ["C", "2i", 0.1687, 0.3406, 0.6472], ["C", "2i", 0.233, 0.6806, 0.1266], ["C", "2i", 0.2518, 0.4198, 0.9933], ["C", "2i", 0.2833, 0.8282, 0.6216], ["C", "2i", 0.3286, 0.5015, 0.1551], ["C", "2i", 0.3356, 0.3686, 0.0884], ["C", "2i", 0.3931, 0.1974, 0.4337], ["C", "2i", 0.4179, 0.8508, 0.6529], ["C", "2i", 0.5055, 0.7012, 0.4175], ["O", "2i", 0.2086, 0.0571, 0.0151], ["O", "2i", 0.268, 0.1751, 0.4152], ["O", "2i", 0.3832, 0.961, 0.1923], ["O", "2i", 0.4512, 0.3643, 0.6886], ["N", "2i", 0.1199, 0.8837, 0.7205], ["N", "2i", 0.1515, 0.7301, 0.0351], ["N", "2i", 0.1585, 0.9374, 0.8113], ["N", "2i", 0.3244, 0.7566, 0.5051], ["N", "2i", 0.3334, 0.9204, 0.7744], ["N", "2i", 0.3591, 0.2779, 0.549], ["H", "2i", 0.0512, 0.7799, 0.5547], ["H", "2i", 0.0795, 0.3162, 0.6088], ["H", "2i", 0.0983, 0.6472, 0.8941], ["H", "2i", 0.1044, 0.4846, 0.6715], ["H", "2i", 0.1354, 0.8453, 0.3985], ["H", "2i", 0.1825, 0.2657, 0.7325], ["H", "2i", 0.2193, 0.7897, 0.178], ["H", "2i", 0.2323, 0.6118, 0.4307], ["H", "2i", 0.2653, 0.0184, 0.084], ["H", "2i", 0.2534, 0.3208, 0.9396], ["H", "2i", 0.3134, 0.0097, 0.934], ["H", "2i", 0.3379, 0.0404, 0.2665], ["H", "2i", 0.3979, 0.468, 0.2269], ["H", "2i", 0.4058, 0.2278, 0.11], ["H", "2i", 0.4491, 0.8385, 0.2182]], "relaxed_in": "r²SCAN+rVV10", "starting_structure": "a measured one from the Crystallography Open Database"}, "values": {"magnetic_order": "ferromagnetic", "kind_of_order_is_decided_in_this_method": false, "net_moment_μB_per_formula_unit": 2.0, "magnetisation_T": 0.036, "site_moments_μB": {"Ni": 1.64, "N2": 0.04, "N3": 0.04}, "list_of_orders": [{"order": "spins opposed in none of the Ni–Ni pairs at 8.37 Å, all at 8.45 Å and all at 11.21 Å", "energy_meV_per_magnetic_atom": -0.1}, {"order": "spins opposed in none of the Ni–Ni pairs at 8.37 Å, all at 8.45 Å and none at 11.21 Å", "energy_meV_per_magnetic_atom": -0.1}, {"order": "spins opposed in all of the Ni–Ni pairs at 8.37 Å, all at 8.45 Å and none at 11.21 Å", "energy_meV_per_magnetic_atom": -0.1}, {"order": "spins opposed in all of the Ni–Ni pairs at 8.37 Å, all at 8.45 Å and all at 11.21 Å", "energy_meV_per_magnetic_atom": -0.1}, {"order": "parallel spins", "energy_meV_per_magnetic_atom": 0}]}, "ground_state": {"method": "r²SCAN+rVV10", "program": "dft", "energy_above_hull_meV_per_atom": 186}, "notes_on_the_results": {"notes": ["By their coarse meshes of k-points, the list's energies can be several meV off.", "The magnetic order is undecided, since the lowest states are too close to rank with confidence. One of them has opposed spins and no net moment, and the values are for another. The spins lie 8.4 Å or more apart and hardly couple, so they would be paramagnetic at all but the lowest temperatures.", "No state is clearly lower than this one, of those found from nine collinear starts. The list's distances and energies, per Ni, are from rougher runs with fewer k-points, on the structure relaxed from parallel spins. With the full k-points, and relaxed only where that promised a gain, the best other state lies 0.1 meV per Ni lower. That is so slight that parallel spins are shown by convention. The list leaves out further states, from 0.0 up.", "Removing the spin costs 1.8 eV with no atom moved, so that wasn't relaxed."]}}